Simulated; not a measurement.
{"formula": "Y5AsP4", "space_group": "Immm", "property": "optical response and colour of a metal", "method": {"name": "r²SCAN", "program": "dft", "known_error": "In our tests on 21 metals, its reflectance near 633 nm missed the measured one by 4 percentage points in the median, but by 19 to 28 in copper, TiN and AuAl₂, and in an earlier test by 38 in VN."}, "notes": ["The spectrum is that of independent particles, without local fields or spin–orbit coupling. The free electrons' damping isn't calculated, but taken as 0.1 eV. The transitions between bands are smeared by 0.1 eV, and their lifetimes, which would smooth peaks and dips, are left out.", "A reflectance is a flat surface's at normal incidence, and the colour is that of its mirror reflection in daylight. They and ε are means over polarisations. The film is free-standing and has that mean ε, and the sunlight is AM1.5G. The sphere is far smaller than the wavelength, and a value for a range is a mean over photon energy.", "The lowest plasmon is taken as the first energy at which ε₁ rises through zero with an ε₂ under 2, or under 5 if that zero is sharp. The strongest peak of energy loss can lie far higher. Over 8 eV ε₁ often grazes zero, so the plasmon can be many eV wide, and another zero could have counted. Its energy hasn't been tested against measurement."], "values": {"unscreened_plasma_energy_of_free_electrons_eV": 1.72, "polarisation_of_plasmon_and_onset": "none, as they are those of the mean ε", "lowest_plasmon_eV": 10.95, "interband_onset_eV": null, "reflectance_percent": {"450 nm": 34, "550 nm": 34, "633 nm": 37, "650 nm": 37}, "permittivity_at_633_nm": {"ε1": 7.9, "ε2": 10}, "interband_ε2": {"0.5 eV": 0.51, "0.75 eV": 0.75, "1 eV": 7.2, "1.25 eV": 10, "1.5 eV": 11, "2 eV": 10, "3 eV": 9.0, "5 eV": 8.7}, "colour_CIELAB": {"L*": 66, "a*": 2, "b*": 1, "C*": 2}, "sunlight_absorbed_by_an_opaque_piece_percent": 63, "daylight_through_a_10_nm_film_percent": 41, "width_of_hyperbolic_range_eV": 0.0, "absorption_of_a_small_sphere_in_water_um2_per_um3": {"400 to 700 nm": 12, "700 to 1350 nm": 4.0}, "mean_interband_ε2_from_800_to_2500_nm": 6.1}, "structure": {"cell": {"a": 4.037, "b": 5.712, "c": 20.196}, "sites": [["Y", "2a", 0, 0, 0], ["Y", "4i", 0, 0, 0.1996], ["Y", "4i", 0, 0, 0.3974], ["As", "2d", 0.5, 0, 0.5], ["P", "4j", 0.5, 0, 0.1003], ["P", "4j", 0.5, 0, 0.2991]], "relaxed_in": "r²SCAN", "starting_structure": "a calculated one from the Alexandria database"}, "ground_state": {"method": "r²SCAN", "program": "dft", "energy_above_hull_meV_per_atom": 3, "magnetic_order": "none"}, "notes_on_the_results": {"notes": ["The mean ε₁ first rises through zero at 0.45 eV, but with an ε₂ of 3.8 that is too damped to count as a plasmon. With such a loss a zero counts only if its width is under a fifth of its energy, and this one's width is 0.11 eV, which depends on the assumed damping. The lowest zero that is sharp, or has little loss, is the plasmon at 10.95 eV.", "Up to 8 eV, the mean ε₂ of the transitions between bands has a local peak of 12 at 1.6 eV. It is already over 1 at 0.3 eV, the lowest energy that is looked at, so no onset is given. But it falls under 1 higher up. Counting only energies below 5 eV, it stays there longest from 0.42 eV, and that stretch ends at 0.77 eV. A clear window, in which it stays under 1 just above the plasmon, is looked for only where the plasmon lies under 5 eV.", "The absorption of a small sphere of it in water has no strong, clear peak between 0.5 and 5 eV, but rises to 42 μm² per μm³ by 5 eV. The sphere's plasmon needs ε₁ near −3.5 and a small ε₂."]}, "run_times": {"this_property": ["r²SCAN single point with independent-particle optics (10 atoms, 336 k-points, 84-point k-mesh for the optics, 137 bands, k·p interpolation between the k-points): 2.0 min on 4 vCPUs (AMD EPYC)."]}}